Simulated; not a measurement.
{"formula": "Co4Ni5", "space_group": "I4/m", "property": "orbital make-up of the electronic states", "method": {"name": "r²SCAN, with Löwdin's projections of the states", "program": "our DFT code", "known_error": "In our tests on 61 crystals, our DFT code and VASP agreed within 0.05 eV on a centre and 1 point on a share nine times in ten, but another choice of orbitals often changes a share by 10 to 60% of itself, and typically moves a centre by 0.1 eV, or by 0.3 for an early metal's d and 0.7 for a metal's p."}, "notes": ["Our DFT code projects the states on free atoms' orbitals, made orthogonal by Löwdin's method, and our own script averages over energy, so counts and shares are approximate.", "A shell's centre is the mean energy of the middle 80% of its filled states, over all its element's atoms, and its marks are the means around their 10% and 90% points. Its count includes its share of the bonds, so a formally empty shell has one too.", "Energies are from the Fermi level, and states are counted down to −12 eV. A shell may have gaps between its marks, so its centre is a mean and needn't be a level. Weight in a distant band can pull a mark far out, and the centre too.", "Densities of states are of both spins, and are converged to about 5%, except beside narrow peaks and in dips. Those at the Fermi level are averaged over about 0.1 eV, so beside a steep edge they take in its tail.", "The rest of the states lies in shells that aren't named, such as most elements' outer s, or in no orbital, as between the atoms. Most metals' empty p shells aren't projected on, so their neighbours' counts and shares take in part of that weight.", "The remaining notes are on the crystal's structure and ground state.", "r²SCAN puts the magnetic metals Cr, Fe and Co too low in energy beside many of their compounds, so one that has been made can seem unstable, most of all where that element is among its competing phases.", "r²SCAN can give a metal moments that are too large, or that the real one lacks, and can choose the wrong order."], "caution": "The crystal's structure or ground state is in some doubt; see the notes after the results.", "structure": {"cell": {"a": 8.692, "c": 2.55}, "sites": [["Co", "8h", 0.0311, 0.3372, 0], ["Ni", "2a", 0, 0, 0], ["Ni", "8h", 0.3187, 0.3488, 0]], "relaxed_in": "r²SCAN", "starting_structure": "a calculated one from the Alexandria database"}, "values": {"filled_shells": {"Co 3d": {"electrons_per_atom": 7.7, "centre_eV": -3.07, "lower_mark_eV": -5.2, "upper_mark_eV": -1.0}, "Ni 3d": {"electrons_per_atom": 8.8, "centre_eV": -2.34, "lower_mark_eV": -4.3, "upper_mark_eV": -0.7}}, "states_at_the_fermi_level_per_eV_per_atom": 0.94, "mean_states_per_eV_per_atom_in_ranges_from_the_fermi_level": {"−1.5 to 0 eV": 1.38, "−0.3 to 0 eV": 1.05, "0 to 0.3 eV": 1.01, "0 to 1.5 eV": 0.95}, "shares_at_the_fermi_level_percent": {"Ni 3d": 54, "Co 3d": 36, "the rest": 10}, "states_at_the_fermi_level_per_eV_per_atom_of_its_element": {"Co 3d": 0.76, "Ni 3d": 0.92}}, "ground_state": {"method": "r²SCAN", "program": "our DFT code", "energy_above_hull_meV_per_atom": 76, "magnetic_order": "ferromagnetic"}, "notes_on_the_results": {"notes": ["Within 1.5 eV of the Fermi level the density of states, per eV and atom and averaged over about 0.1 eV, is highest (2.15) at the lower end of that range. Within 1.5 eV of the Fermi level it is lowest (0.37) at the upper end of that range.", "The remaining notes are on the crystal's structure and ground state.", "The search of magnetic orders also led to another form, with space group C2/m and 10.61 Å³ per atom, which is 48 meV per atom lower.", "Another structure of this formula, one from Alexandria in space group I4/mmm, lies 53 meV per atom below the crystal."]}, "run_times": {"this_property": ["Our DFT code, r²SCAN single point with density of states (9 atoms, 14×14×14 k-mesh, 27×27×27 k-mesh for the density of states, spin-polarised): 4.9 min on 16 vCPUs (AMD EPYC)."]}}